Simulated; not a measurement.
{"formula": "Sn3N4", "space_group": "Fd-3m", "property": "point defect", "of": {"defect": "Al on Sn's site", "site": ["Sn", "16d", 0.5, 0.5, 0.5]}, "method": {"name": "HSE06 supercell at one k-point, with the atoms held where r²SCAN left them after a search in PBEsol, and corrected for its size", "program": "VASP 6.6.1, with our DFT code for the band gap and the permittivities, and pydefect 0.10.1 for the correction", "known_error": "Only two deep acceptors' levels were checked, which were 0.06 and 0.13 eV deeper than measured; it binds localised holes less deeply than our study in r²SCAN, by up to 2 eV in the widest gaps."}, "notes": ["VASP then ran HSE06 on four of the defect's structures and on the perfect cell, with the atoms held. Those are the states that were stable in r²SCAN or might become so, and the hybrid hasn't tested any other charge. The valence-band top is the perfect cell's highest level, moved by r²SCAN's step from its k-point to the true top, and the gap of 1.6 eV is HSE06's by our DFT code. These values leave out spin–orbit coupling, which hardly changes the ground state's gap.", "This Al has no valence electron left to give once the defect's charge is −1, so at +1 the further holes are on the host's atoms. Only the nearest neighbours are listed, so longer bonds may be left out."], "caution": "Some of these results are doubtful; see the notes after them.", "values": {"host_band_gap_eV": 1.64, "stable_charges": [0, -1], "further_charges_may_be_stable": true, "transition_levels": [{"charges": "0/-1", "above_valence_band_eV": 0.25, "below_conduction_band_eV": 1.38}]}, "structure": {"origin_choice": 2, "cell": {"a": 9.037}, "sites": [["Sn", "8a", 0.125, 0.125, 0.125], ["Sn", "16d", 0.5, 0.5, 0.5], ["N", "32e", 0.259, 0.259, 0.259]], "relaxed_in": "r²SCAN", "starting_structure": "a calculated one from the Materials Project"}, "ground_state": {"method": "r²SCAN", "program": "our DFT code", "energy_above_hull_meV_per_atom": 89, "magnetic_order": "none"}, "notes_on_the_results": {"notes": ["Charges from +1 to −1 were calculated, in a supercell of 84 atoms whose images lie 11.1 Å apart. There, at one mean-value k-point, away from Γ, VASP relaxed nine defect structures with PBEsol, and then, with r²SCAN, the best at each charge that the defect held. A relaxation stops, often at its first step in the second functional, once it is predicted to gain under 4 meV more in the first or 8 meV in the second, and that gain is counted. One that runs out of steps may have up to 50 meV left. The size correction (after Kumagai and Oba) uses a static permittivity of 15.4. Of two sites it is on the one that is lowest at a charge of −1, by 0.32 eV in PBEsol. Its other charges were started only there, and on another site its levels may differ.", "A carrier is widely spread in the hybrid. In so small a cell its exchange with itself and the size correction then make its level too deep, so that isn't settled.", "A charge of +1 isn't counted, since its last carriers are probably the band's own, which only so small a cell holds near the defect.", "As the Fermi level rises through the gap, the defect's charge seems to go from +1 to 0, then −1. (+1/0) isn't settled, and came out 0.09 eV above the valence-band top and 1.54 eV below the conduction-band bottom. (0/−1) lies 0.25 eV above the valence-band top and 1.38 eV below the conduction-band bottom.", "Counting from the valence-band top, the study from r²SCAN's energies, in the same gap, has (0/−1) at 0.27 eV. That study's energy at a charge of 0 isn't plain r²SCAN's, whose self-interaction tends to spread a carrier. The trapped hole's energy is taken from its orbital, as calculated in the same structure without that carrier.", "At a charge of −1, it has 6 N at 2.08 Å, where Sn had 6 N at 2.18 Å. At a charge of 0, with one unpaired electron and 48% of the atoms' spin on one N, it has 6 N at 1.99 to 2.13 Å, where Sn had 6 N at 2.18 Å. At a charge of +1, it has 6 N at 2.07 Å, where Sn had 6 N at 2.18 Å.", "At a charge of 0, HSE06 leaves a force of 0.7 eV/Å, net of any in the perfect cell, on an atom, so that state might gain up to some tenths of an eV by relaxing. At a charge of +1 a carrier has a wide orbital, which in so small a cell gains up to 0.12 eV too much by exchange with itself, so it may be bound that much less.", "These further numbers aren't settled. Another state at a charge of 0 isn't counted, since a carrier has a wide orbital, which in so small a cell gains too much by exchange with itself. If it is counted, then by HSE06's own states, at +1, 0 and −1, (0/−1) lies 0.35 eV above the valence-band top. The energy of so spread a hole depends on the cell. At its one k-point, the perfect crystal's highest filled level lies 0.04 eV below the valence-band top, and the hole gains up to 0.12 eV by exchange with itself.", "No starting structure put a second hole into the first one's distortion, so a state with two may lie lower than any here, which would deepen its level or add one.", "The remaining notes are on the crystal's structure and ground state.", "At its size, the gap in r²SCAN is typically 20 to 40% too narrow, by our tests, and can be under half the real one."]}, "run_times": {"this_property": ["Our DFT code, HSE06 single point with band energies (14 atoms, 5×5×5 k-mesh, bands at 1 k-point): 50 s on 16 vCPUs (AMD EPYC).", "Our DFT code, r²SCAN single point with band energies (14 atoms, 5×5×5 k-mesh, bands at 4 k-points): 6 s on 4 vCPUs (AMD EPYC).", "Our DFT code, r²SCAN DFPT Γ-point phonons, permittivity and Born charges with their ground state (14 atoms, 5×5×5 k-mesh, 7×7×7 k-mesh for the density and further k-points of its own for the field's response): 85 s on 4 vCPUs (AMD EPYC 9R45).", "pydefect, finite-size charge corrections, 14 runs: 2 to 3 s each on 4 vCPUs, summing to 30 s.", "Its runs, timed or not, include those on the perfect crystal, and the semilocal search for the defect's structures."]}}